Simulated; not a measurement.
{"material": "amorphous Co₈₁P₁₉", "nominal_atomic_percent": {"Co": 81.0, "P": 19.0}, "how_its_cells_were_made": "The learned potential PET-OMat-S 1.0 cooled 4 melts of about 100 atoms (starting temperature 1500 to 1700 K) at 16 to 19 K/ps, with its pressure corrected to DFT's, to 45% of their starting temperature, and then to 300 K in a few ps. VASP, in r²SCAN at one k-point, with collinear spin from a ferromagnetic start, then relaxed each glass's atoms and volume at 0 K. So fast a quench leaves more disorder than a real glass has, and the composition may really crystallise or unmix.", "cell": "Number 3 of 4. One cell's values scatter about the glass's.", "atoms_in_the_cell": {"Co": 81, "P": 19}, "structure": {"method": "A learned potential's quench, relaxed in r²SCAN by VASP.", "cubic_cell_side_angstrom": 10.281, "positions_angstrom": {"Co": [[0.43, 6.02, 4.38], [1.69, 10.02, 4.56], [2.47, 9.74, 2.05], [9.9, 8.67, 4.58], [8.2, 0.21, 4.79], [6.45, 3.82, 4.79], [2.53, 1.65, 3.2], [9.2, 2.8, 1.51], [7.83, 8.55, 3.02], [0.99, 8.97, 6.73], [0.38, 9.47, 0.53], [7.74, 3.82, 7.58], [8.82, 9.36, 6.87], [6.59, 9.66, 1.05], [6.23, 10.09, 6.62], [2.5, 8.91, 8.49], [10.28, 1.73, 3.78], [10.27, 0.72, 5.98], [3.67, 8.79, 3.81], [1.12, 3.72, 2.71], [7.81, 2.33, 3.4], [3.74, 2.46, 8.9], [8.8, 6.49, 3.28], [3.24, 6.68, 9.39], [1.96, 7.64, 5.03], [5.86, 1.36, 4.63], [9.91, 7.09, 6.33], [3.45, 2.17, 1.02], [0.73, 7.91, 2.58], [4.05, 3.2, 4.87], [4.38, 0.18, 8.47], [5.13, 6.29, 0.42], [5.45, 2.84, 2.74], [9.66, 5.1, 1.42], [1.32, 2.13, 9.27], [7.77, 7.8, 5.43], [4.94, 8.28, 8.33], [0.63, 3.82, 5.25], [5.18, 3.73, 7.18], [6.18, 2.01, 8.78], [7.27, 4.4, 2.27], [5.32, 7.57, 6.02], [6.84, 1.8, 1.08], [2.55, 0.38, 10.05], [1.76, 4.58, 8.9], [5.45, 7.92, 2.31], [1.05, 6.66, 0.33], [0.17, 0.13, 8.44], [10.07, 4.9, 7.26], [9.03, 7.4, 0.94], [2.86, 4.77, 0.9], [9.57, 3.81, 9.4], [4.93, 5.23, 2.53], [4.34, 1.54, 6.61], [4.74, 0.38, 2.41], [7.61, 5.41, 10.12], [3.57, 9.32, 6.28], [8.75, 2.68, 5.57], [8.55, 5.23, 5.37], [2.71, 5.29, 3.98], [9.11, 1.33, 9.88], [8.81, 0.42, 1.93], [5.39, 3.77, 0.39], [5.93, 9.17, 4.38], [0.95, 1.46, 1.36], [2.72, 3.48, 6.99], [1.16, 6.85, 8.13], [9.45, 8.15, 8.78], [6.88, 7.7, 9.82], [2.19, 0.84, 7.48], [1.97, 1.97, 5.45], [7.13, 10.02, 8.88], [4.43, 8.84, 0.34], [8.37, 1.31, 7.54], [4.25, 5.44, 5.89], [3.17, 7.11, 1.93], [1.86, 5.57, 6.32], [0.17, 2.6, 7.39], [8.07, 6.3, 7.73], [6.51, 6.28, 4.09], [5.63, 6.0, 8.27]], "P": [[4.28, 6.79, 4.03], [0.38, 10.05, 2.8], [5.03, 0.85, 0.16], [3.4, 3.62, 2.73], [3.28, 7.19, 7.17], [7.09, 6.55, 1.7], [1.33, 5.86, 2.32], [6.53, 5.48, 6.3], [4.08, 4.64, 9.06], [9.25, 4.03, 3.56], [6.59, 2.14, 6.49], [7.56, 3.26, 9.97], [6.88, 0.38, 2.95], [8.54, 9.42, 0.12], [0.94, 3.57, 0.55], [3.84, 0.6, 4.63], [9.65, 6.0, 9.36], [2.27, 8.39, 0.33], [7.01, 8.19, 7.62]]}}, "density": {"method": "The volume that VASP's r²SCAN gave after the learned potential's quench.", "known_error": "Against 31 measured amorphous metals it was 3% high on average, and its root-mean-square error in a change was 9%.", "g_per_cm3": 8.19}}